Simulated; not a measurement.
{"formula": "Ba2AgCuSe2F2", "space_group": "P-4m2", "property": "lattice thermal conductivity", "of": {"temperature_K": 300}, "method": {"name": "harmonic phonons by finite displacements in r²SCAN", "program": "Our DFT code for the forces and phonopy 4.13 for the interpolation, with our own scripts for the force constants and sums", "known_error": "In our tests of r²SCAN, 11 of 136 crystals with a measured structure had an imaginary mode, and in 7 crystals whose lowest mode was at 20i to 73i cm⁻¹, VASP's lay within 9 cm⁻¹ of it."}, "notes": ["The remaining notes are on the crystal's structure and ground state.", "r²SCAN puts Cu's and Ag's filled d levels too high, so such a compound's gap is typically 0.6 to 1.1 eV too narrow, and can close."], "values": {"conductivity_W_per_m_K": null}, "structure": {"cell": {"a": 4.302, "c": 9.312}, "sites": [["Ag", "1a", 0, 0, 0], ["Ba", "2g", 0, 0.5, 0.3354], ["Cu", "1b", 0.5, 0.5, 0], ["Se", "2g", 0, 0.5, 0.8316], ["F", "1c", 0.5, 0.5, 0.5], ["F", "1d", 0, 0, 0.5]], "relaxed_in": "r²SCAN", "starting_structure": "a calculated one from the Open Quantum Materials Database"}, "ground_state": {"method": "r²SCAN", "program": "our DFT code", "energy_above_hull_meV_per_atom": 27, "magnetic_order": "none"}, "notes_on_the_results": {"notes": ["No conductivity was calculated, since the Boltzmann equation needs every phonon to be real.", "There are imaginary modes at 2 of the 8 wavevectors that were calculated. The lowest calculated mode is 24i cm⁻¹ at Z. It has 29% of its kinetic energy on Ag, 27% on Cu, 22% on Se and 20% on Ba, and moves the atoms mostly perpendicular to c. Cu moves furthest. So the crystal would probably distort at 0 K, unless zero-point motion prevents it. Heat can make such a structure stable, which harmonic phonons can't show."]}, "run_times": {"this_property": ["Our DFT code, r²SCAN single point, 13 runs (8 atoms, 128 k-points): 11 to 23 s each on 4 vCPUs, summing to 4.3 min.", "Our DFT code, r²SCAN single point, 40 runs: from 11 s (16 atoms, 64 k-points) to 32 s (32 atoms, 32 k-points) on 16 vCPUs, summing to 13 min.", "Our DFT code, r²SCAN DFPT permittivity and Born charges with their ground state (8 atoms, 100 k-points, further k-points of its own for the field's response): 62 s on 4 vCPUs (Intel Xeon).", "phonopy, phonon spectrum and thermal properties from given force constants (8 atoms): 2 s on 4 vCPUs (Intel Xeon).", "phonopy, phonon density of states from given force constants (8 atoms): 2 s on 4 vCPUs (Intel Xeon).", "Together these used 3.8 vCPU-hours."]}}